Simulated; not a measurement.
{"formula": "As", "space_group": "Cmce", "property": "Seebeck coefficient against doping and temperature", "of": {"carriers": "electrons"}, "method": {"name": "Boltzmann equation at a constant relaxation time, on HSE06's bands with spin–orbit coupling, as our own script fitted them to its levels and r²SCAN's", "program": "The DFT code and BoltzTraP2 26.3.1", "known_error": "In our tests on five undoped semimetals at 300 K, it had the wrong sign in two, and missed the measured coefficients by 8 to 79 μV/K, while it gave another, Fe₂VAl, a false gap of about 1 eV. In later tests with the DFT code on ScAs and WSi₂, whose bands overlap by over 1 eV, it had the right signs, and missed their small coefficients by up to 7 μV/K. In our tests on 16 doped crystals with gaps under 1 eV in r²SCAN, it missed 66 measured coefficients by 20 μV/K in the median, and nine in ten by under 70."}, "notes": ["BoltzTraP2 interpolated the bands from 314 k-points that symmetry leaves distinct, and misses further points near the edges by about 1 meV.", "The undoped values hang on the gap, and the coefficient above all on the assumption that electrons and holes have the same relaxation time. At 300 K they hold only for a perfect crystal, since a real one's defects can outnumber so few carriers.", "Each mass is that of one parabolic band with as many electrons and the same conductivity or Seebeck coefficient. Those are of the electrons alone, and count the undoped crystal's own among them.", "The values without an axis are for grains of all orientations side by side.", "While one sign of carrier conducts, the coefficient depends on how the relaxation time changes with energy, and not on its length. The second set of values has scattering in proportion to the density of states, which in doped crystals missed measurements by more, nearly always falling short, and sometimes had the wrong sign.", "Doping only moves the Fermi level in the static crystal's bands, which is crude at 10²¹ per cm³. Phonon drag and polarons are left out, and whether the crystal can be so doped or so heated isn't calculated."], "caution": "Some of these results are doubtful; see the notes after them.", "structure": {"cell": {"a": 3.653, "b": 11.128, "c": 4.632}, "sites": [["As", "8f", 0, 0.1073, 0.0699]], "relaxed_in": "r²SCAN+rVV10", "starting_structure": "a measured one from the Crystallography Open Database"}, "values": {"net_doping_per_cm3": [1e+18, 1e+19, 1e+20, 1e+21], "seebeck_coefficient_microvolt_per_K": {"300 K": [-339, -158, -60, -37], "600 K": [-232, -252, -128, -68], "900 K": [-123, -246, -190, -96]}, "seebeck_coefficient_with_scattering_by_density_of_states_microvolt_per_K": {"300 K": [-285, -110, -6, 10], "600 K": [-222, -178, -33, 7], "900 K": [-112, -167, -69, -3]}, "seebeck_coefficient_by_axis_microvolt_per_K": {"a": {"300 K": [-338, -159, -97, -42], "600 K": [-89, -284, -194, -77], "900 K": [5, -227, -257, -112]}, "b": {"300 K": [-354, -169, -55, -33], "600 K": [-314, -257, -114, -61], "900 K": [-225, -276, -172, -85]}, "c": {"300 K": [-311, -133, -64, -40], "600 K": [-111, -228, -142, -75], "900 K": [4, -182, -208, -108]}}, "conductivity_over_relaxation_time_1e18_per_ohm_m_s": {"300 K": [0.14, 1.3, 11, 79], "600 K": [0.26, 1.3, 11, 73], "900 K": [1.0, 1.5, 10, 69]}, "conductivity_over_relaxation_time_by_axis_1e18_per_ohm_m_s": {"a": {"300 K": [0.023, 0.23, 2.3, 42], "600 K": [0.062, 0.24, 2.8, 38], "900 K": [0.34, 0.42, 3.1, 35]}, "b": {"300 K": [0.25, 2.6, 25, 120], "600 K": [0.48, 2.6, 22, 120], "900 K": [1.7, 2.9, 19, 110]}, "c": {"300 K": [0.14, 1.2, 7.0, 72], "600 K": [0.25, 0.97, 7.5, 67], "900 K": [1.0, 1.3, 7.4, 62]}}, "undoped_seebeck_coefficient_microvolt_per_K": {"300 K": -156, "600 K": -115, "900 K": -98}, "undoped_seebeck_coefficient_with_scattering_by_density_of_states_microvolt_per_K": {"300 K": -259, "600 K": -153, "900 K": -98}, "undoped_seebeck_coefficient_by_axis_microvolt_per_K": {"a": {"300 K": 119, "600 K": 83, "900 K": 38}, "b": {"300 K": -345, "600 K": -246, "900 K": -210}, "c": {"300 K": 15, "600 K": 34, "900 K": 32}}, "undoped_conductivity_over_relaxation_time_1e18_per_ohm_m_s": {"300 K": 0.0055, "600 K": 0.21, "900 K": 0.97}, "undoped_conductivity_over_relaxation_time_by_axis_1e18_per_ohm_m_s": {"a": {"300 K": 0.0014, "600 K": 0.06, "900 K": 0.34}, "b": {"300 K": 0.0082, "600 K": 0.35, "900 K": 1.6}, "c": {"300 K": 0.0069, "600 K": 0.23, "900 K": 1.0}}, "undoped_carriers_of_each_sign_per_cm3": {"300 K": 2.5e+16, "600 K": 1.1e+18, "900 K": 5.5e+18}, "fermi_level_above_the_conduction_band_bottom_eV": {"300 K": [-0.03, 0.04, 0.22, 0.5], "600 K": [-0.1, 0.0, 0.19, 0.48], "900 K": [-0.12, -0.06, 0.15, 0.46]}, "conductivity_mass_in_electron_masses": {"300 K": [0.21, 0.21, 0.25, 0.36], "600 K": [0.22, 0.23, 0.26, 0.38], "900 K": [0.25, 0.26, 0.28, 0.41]}, "seebeck_mass_in_electron_masses": {"300 K": [0.3, 0.31, 0.44, 1.2], "600 K": [0.35, 0.36, 0.53, 1.2], "900 K": [0.48, 0.49, 0.64, 1.1]}, "highest_power_factor_over_relaxation_time_1e10_W_per_m_K2_s": {"300 K": 12, "600 K": 36, "900 K": 65}, "doping_at_that_power_factor_per_cm3": {"300 K": 7e+20, "600 K": 7e+20, "900 K": 8e+20}, "seebeck_coefficient_at_that_power_factor_microvolt_per_K": {"300 K": -45, "600 K": -81, "900 K": -108}, "with_a_coefficient_of_at_least_100_microvolt_per_K": {"highest_power_factor_over_relaxation_time_1e10_W_per_m_K2_s": {"300 K": 3.4, "600 K": 31}, "doping_at_that_power_factor_per_cm3": {"300 K": 2e+19, "600 K": 3e+20}, "seebeck_coefficient_at_that_power_factor_microvolt_per_K": {"300 K": -124, "600 K": -100}}, "gap_of_these_bands_eV": 0.28}, "ground_state": {"method": "r²SCAN+rVV10", "program": "dft", "energy_above_hull_meV_per_atom": 0, "magnetic_order": "none"}, "notes_on_the_results": {"notes": ["The bands are r²SCAN's, corrected by a fit to HSE06's own levels at 87 k-points. Near the edges the fit misses a point that is left out of it by about 6 meV, on average.", "The bands have a gap of 0.28 eV, against a gap of 0.03 eV in r²SCAN with spin–orbit coupling.", "Within 0.3 eV of their bottom, the conduction bands have minima at the zone-boundary point k = (0, 1, 0) (one valley) and at a point near k = (0.34, 0.66, 0) (4 valleys, 0.25 eV higher). Here k is in the reciprocal axes of the conventional cell. Valleys with a barrier of under 15 meV between them count as one.", "If the real crystal has a gap, even HSE06 may leave it too narrow or closed, since the structure was relaxed without one, which can move the bonds that set it.", "The undoped crystal's own electrons and holes change the coefficient by 10 μV/K or more up to 10¹⁸ per cm³ at 600 K and up to 10¹⁹ at 900 K, and the second set's often at heavier doping and lower temperature too. Those values hang on the gap, and on giving electrons and holes the same relaxation time.", "The highest power factor is sought among the dopings of 10¹⁷ to 10²¹ per cm³ that give the coefficient the carriers' own sign, and leave the Fermi level within 0.5 eV of the gap. At 300 and 600 K its coefficient is under 100 μV/K in size, so the carriers' own conduction of heat would leave a poor thermoelectric.", "The remaining notes are on the crystal's structure and ground state.", "The ground state's bands, in r²SCAN+rVV10, touch or overlap only slightly, and that functional can close a real gap."]}, "run_times": {"this_property": ["r²SCAN single point, 2 runs (4 atoms): 6 s (120 k-points) and 27 s (2,160 k-points) on 4 vCPUs (AMD EPYC).", "r²SCAN single point with band energies, 2 runs (4 atoms, 480 k-points): 9 s (bands at 4 k-points) and 19 s (bands at 374 k-points) on 4 vCPUs (AMD EPYC).", "r²SCAN single point with band energies (4 atoms, 480 k-points, bands at 1,234 k-points): 10 s on 16 vCPUs (AMD EPYC).", "r²SCAN+SOC single point with band energies, 7 runs (4 atoms, 540 k-points): from 7 s (bands at 22 k-points) to 13 s (bands at 111 k-points) on 16 vCPUs (AMD EPYC), summing to 69 s.", "Gaussian-process model of a hybrid's correction to the bands, 4 runs: 1 s each on 4 vCPUs (AMD EPYC), summing to 4 s.", "HSE06+SOC single point with band energies, 3 runs (4 atoms, 72 k-points, light settings): from 32 s (bands at 20 k-points) to 42 s (bands at 25 k-points) on 16 vCPUs (AMD EPYC), summing to 1.8 min.", "BoltzTraP2, band interpolation and Boltzmann transport (4 atoms, 5 bands, 314 irreducible k-points): 24 s on 4 vCPUs (AMD EPYC).", "BoltzTraP2, band interpolation and search for valleys (4 atoms, 5 bands, 314 irreducible k-points): 19 s on 4 vCPUs (AMD EPYC).", "Together these used 57 vCPU-minutes."]}}